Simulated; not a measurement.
{"formula": "Na3VO4·3H2O", "space_group": "R3", "property": "dielectric response", "method": {"name": "r²SCAN perturbation theory, at 0 K", "program": "dft", "known_error": "In our tests against measurements, in r²SCAN, electronic permittivities under 5, in transition metals' compounds, were typically 10% off (4 crystals), and static ones under 20 were 4% off (85, mostly measured at room temperature), but no tested crystal was molecular or hydrogen-bonded."}, "notes": ["Harmonic stretches of bonds to H lie several per cent above the real ones.", "Any group that turns in the real crystal, and would add to the static permittivity, is held here in one orientation.", "The indices and the reflectance, at normal incidence, hold well below the gap and above the vibrations, and the polarisability is by Clausius and Mossotti's relation. A single permittivity is a mean over directions, and the single index and the reflectance follow from the mean electronic permittivity. The principal indices are listed lowest first, and the birefringence is their spread.", "Tensors have x along a and y in the plane of a and b, and a Born tensor is that of the atom at its site's listed position, with a row for each direction of the field. An element's sites are numbered in the structure's order.", "The listed frequencies are harmonic, at Γ and transverse, with each degenerate set given once. Stability away from Γ wasn't calculated.", "The static permittivity is for a cell that keeps its shape, so it leaves out any part from a piezoelectric strain.", "The remaining notes are on the crystal's structure and ground state.", "In a chromate or an alkali metal's vanadate, the gap in r²SCAN can be too wide, as four were by 15 to 23% in our tests."], "structure": {"cell": {"a": 8.438, "c": 7.711}, "sites": [["Na", "9b", 0.0188, 0.2317, 0], ["V", "3a", 0, 0, 0.5888], ["O", "3a", 0, 0, 0.8089], ["O", "9b", 0.0831, 0.2171, 0.5048], ["O", "9b", 0.1243, 0.6891, 0.8624], ["H", "9b", 0.0145, 0.6748, 0.1863], ["H", "9b", 0.0371, 0.8336, 0.3049]], "relaxed_in": "r²SCAN", "starting_structure": "a calculated one from the Materials Project"}, "values": {"static_permittivity": 6.69, "electronic_permittivity": 2.64, "ionic_permittivity": 4.04, "refractive_index": 1.63, "principal_refractive_indices": [1.616, 1.616, 1.647], "birefringence": 0.031, "reflectance_below_the_gap": 0.057, "electronic_polarisability_Å3_per_formula_unit": 13.4, "static_permittivity_tensor": [[6.59, 0, 0], [0, 6.59, 0], [0, 0, 6.89]], "electronic_permittivity_tensor": [[2.61, 0, 0], [0, 2.61, 0], [0, 0, 2.71]], "born_charges_e": [{"site": "Na", "mean": 1.13, "tensor": [[1.14, 0.09, 0.1], [0, 1.11, 0.04], [-0.04, 0.18, 1.13]]}, {"site": "V", "mean": 3.1, "tensor": [[3.04, 0.29, 0], [-0.29, 3.04, 0], [0, 0, 3.21]]}, {"site": "O1", "mean": -1.63, "tensor": [[-0.95, 0, 0], [0, -0.95, 0], [0, 0, -3.0]]}, {"site": "O2", "mean": -1.68, "tensor": [[-1.18, -0.1, 0.13], [0, -2.54, 0.79], [0.05, 0.67, -1.33]]}, {"site": "O3", "mean": -1.19, "tensor": [[-1.29, 0, -0.42], [-0.28, -0.96, -0.03], [-0.25, 0.17, -1.33]]}, {"site": "H1", "mean": 0.62, "tensor": [[1.04, -0.53, -0.12], [-0.21, 0.51, 0.07], [-0.04, 0.07, 0.33]]}, {"site": "H2", "mean": 0.63, "tensor": [[0.21, -0.09, -0.25], [0.07, 0.55, 0.47], [0.1, 0.42, 1.13]]}], "infrared_active_frequencies_cm-1": [125, 145, 153, 166, 186, 195, 207, 214, 236, 242, 243, 271, 296, 301, 344, 381, 396, 669, 734, 783, 799, 825, 833, 871, 947, 989, 1657, 1701, 3152, 3155, 3285, 3315], "permittivity_that_each_adds": [0.1, 0.64, 1.24, 0.04, 0.1, 0.11, 0.03, 0.08, 0.23, 0.19, 0.0, 0.22, 0.0, 0.09, 0.03, 0.11, 0.06, 0.1, 0.06, 0.27, 0.05, 0.05, 0.02, 0.09, 0.0, 0.04, 0.01, 0.01, 0.04, 0.01, 0.05, 0.0], "other_optical_frequencies_cm-1": [], "highest_polar_longitudinal_frequency_cm-1": 3333}, "ground_state": {"method": "r²SCAN", "program": "dft", "energy_above_hull_meV_per_atom": 0, "magnetic_order": "none"}, "notes_on_the_results": {"notes": ["Of the 4.04 that the ions add to the mean permittivity, 1.24 comes from the vibration at 153 cm⁻¹ (kinetic energy 44% O, 42% Na and 13% V) and 0.64 from that at 145 cm⁻¹ (44% Na, 43% O and 12% V). The lowest vibration that adds 0.1 or more is at 125 cm⁻¹ (70% Na and 28% O), and adds 0.10. The polar vibrations' mean frequency, weighted by what each adds and taken over inverse squares, is 189 cm⁻¹.", "The lowest optical vibration's kinetic energy is 70% Na and 28% O, and the highest one's 95% H."]}, "run_times": {"this_property": ["r²SCAN DFPT Γ-point phonons, permittivity and Born charges with their ground state (17 atoms, 4×4×4 k-mesh, further k-points of its own for the field's response): 22 s on 16 vCPUs (AMD EPYC)."]}}